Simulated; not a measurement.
{"formula": "NaNbO3", "space_group": "Pm-3m", "property": "refractive index and optical absorption", "method": {"name": "r²SCAN by independent particles, moved to HSE06's gap, without excitons, local fields, phonons or spin–orbit coupling", "program": "dft", "known_error": "In our tests on 54 crystals with direct gaps over 1.2 eV, it missed the refractive index measured below the gap by 3% on average, while Abbe numbers were about a quarter too high, and absorption near the edge was often only half the measured."}, "notes": ["The onsets share the error of HSE06's gap. In our tests on 25 oxides of early transition metals to which it gave 2 to 4 eV, HSE06 missed the measured gap, mostly an edge of absorption, by 0.4 eV on average, and was usually too wide.", "The remaining notes are on the crystal's structure and ground state.", "A measured crystal that otherwise matches it is reported with a distortion to a lower symmetry, which the calculated one lacks.", "A real form can lie above another if it is made at high pressure or temperature. DFT can also misrank two forms, as r²SCAN puts rutile above anatase, and hcp Co above bcc.", "The gap in r²SCAN is typically 20 to 30% too narrow, by our tests."], "values": {"refractive_index_at_long_wavelengths": 2.19, "electronic_permittivity": 4.81, "refractive_index_at_589_nm": 2.29, "abbe_number": 16, "onset_of_direct_absorption_at_1_per_μm_eV": 3.83, "onset_above_band_gap_eV": 0.85, "onset_of_direct_absorption_at_10_per_μm_eV": 3.93, "direct_absorption_at_589_nm_per_μm": 0, "efficiency_of_an_ideal_solar_cell_0.5_μm_thick_by_direct_absorption_percent": 0.1}, "structure": {"cell": {"a": 3.948}, "sites": [["Na", "1a", 0, 0, 0], ["Nb", "1b", 0.5, 0.5, 0.5], ["O", "3c", 0, 0.5, 0.5]], "relaxed_in": "r²SCAN", "starting_structure": "a calculated one from the Materials Project"}, "ground_state": {"method": "r²SCAN", "program": "dft", "energy_above_hull_meV_per_atom": 33, "magnetic_order": "none"}, "notes_on_the_results": {"notes": ["Every transition is moved up by 0.94 eV, which makes the least direct gap 3.82 eV, as in HSE06. The band gap in HSE06 is 2.97 eV, and without phonons nothing is absorbed between the two.", "The transition across r²SCAN's least direct gap, at Γ, is allowed: its Kane energy 2|p|²/m is 1.42 eV, as a mean over polarisations. Several states lie at each end, and the Kane energy is summed over those at one end.", "Up to 11 eV, the mean ε₂, smoothed by 0.1 eV, has peaks of 7.5 at 6.7 eV and 4.7 at 10.0 eV.", "Sunlight (AM1.5G) offers 2.0 mA/cm² above the band gap of 2.97 eV, of which a film 500 nm thick on a mirror, with no reflection at its front, absorbs 0.1 by direct transitions. With only the radiative loss of a perfect absorber with that gap, a film's efficiency would be 0.1%. With so indirect a gap a real film also absorbs with a phonon's help, as silicon does, and could be far more efficient.", "The remaining notes are on the crystal's structure and ground state.", "The crystal lies 33 meV per atom above another structure of this formula, a measured one (COD 9013407) in space group R3c."]}, "run_times": {"this_property": ["HSE06 single point (5 atoms, 128 k-points): 3 s on 16 vCPUs (AMD EPYC).", "r²SCAN single point with independent-particle optics (5 atoms, 256 k-points, 40 bands, k·p interpolation between the k-points): 15 s on 4 vCPUs (Intel Xeon).", "r²SCAN single point with independent-particle optics (5 atoms, 256 k-points, 1 k-point for the optics, 14 empty bands): 4 s on 4 vCPUs (Intel Xeon).", "Together these used 2.1 vCPU-minutes."]}}